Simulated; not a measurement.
{"formula": "V4WMo", "space_group": "F-43m", "property": "plasma frequency and Fermi velocity", "method": {"name": "r²SCAN", "program": "The DFT code and BoltzTraP2 26.3.1", "known_error": "In our tests on 28 metals, its plasma frequencies missed the measured ones by 13% in the median and were mostly too high, most of all in the magnets Fe and FeSn, at 1.7 and 2.6 times the measured."}, "notes": ["BoltzTraP2 interpolated the bands from 84 irreducible k-points. The sums over the Fermi surface are at 300 K, without spin–orbit coupling. The plasma frequency is Drude's, unscreened. All electrons are taken to have one mean free path λ, which isn't calculated. Correlations that make electrons heavier are left out."], "structure": {"cell": {"a": 6.969}, "sites": [["V", "16e", 0.625, 0.625, 0.625], ["W", "4a", 0, 0, 0], ["Mo", "4c", 0.25, 0.25, 0.25]], "relaxed_in": "r²SCAN", "starting_structure": "a calculated one from the Alexandria database"}, "values": {"plasma_frequency_eV": 4.44, "rms_fermi_velocity_1e5_m_per_s": 4.64, "resistivity_times_mean_free_path_1e-16_ohm_m2": 12.4}, "ground_state": {"method": "r²SCAN", "program": "dft", "energy_above_hull_meV_per_atom": 62, "magnetic_order": "none"}, "notes_on_the_results": {"notes": ["On their own k-mesh, these sums have 0.49 states per eV and atom at the Fermi level."]}, "run_times": {"this_property": ["r²SCAN single point with band energies, 3 runs (6 atoms, 8×8×8 k-mesh): from 8 s (bands at 45 k-points) to 36 s (bands at 320 k-points) on 4 vCPUs (AMD EPYC), summing to 55 s.", "BoltzTraP2, band interpolation and Boltzmann transport, 2 runs (6 atoms, 4 bands): 6 s (45 irreducible k-points) and 7 s (84 irreducible k-points) on 4 vCPUs (AMD EPYC).", "Together these used 4.5 vCPU-minutes."]}}